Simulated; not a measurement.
{"series": "cyclo[CCHCHCHCHCH]* → CHCHCHCHCHC*, on the clean faces of conductors", "what_changes": "the face", "about": "These values are gathered from the members' own records, and the series may have further members that aren't given here. A pair of members is compared in the methods that have both. The methods disagree on it if two put it in opposite orders, each by more than any stated margin, and it's otherwise too close to tell if one is within that margin. Signs are counted likewise. A percentage is null where the mean size is within the margin. Agreement between methods doesn't show that they're right.", "quantities": [{"quantity": "the reaction's energy, in eV", "methods_and_checks": ["Plane-wave PAW DFT. rev-vdW-DF2 made the structures and vibrations, from starts that learned potentials proposed, and r²SCAN+rVV10, optB88-vdW and RPBE are single points on those structures. optB88-vdW is close kin to rev-vdW-DF2, so their agreement shows little, and RPBE has no dispersion, so it binds large fragments too weakly. A star marks what is adsorbed. Each fragment is alone in its cell on a clean face, where a film that grows is crowded and rough. Energies are electronic, with no zero-point energy unless they say so. Against 9 binding energies of H, O and small molecules on Ru, Rh and Ir, derived from measurements, the mean absolute error was 0.33 eV (29% of the mean size) in rev-vdW-DF2, 0.49 (43%) in r²SCAN+rVV10, 0.33 (29%) in optB88-vdW and 0.29 (25%) in RPBE. In rev-vdW-DF2, all of them were too strong. RPBE's error is mostly that of NH₃ and two alkanes, which it binds too weakly or not at all. In rev-vdW-DF2, 7 differences between them of over 0.2 eV (0.61 on average) were 25% off, and 100% had the right sign. So rev-vdW-DF2 missed our pass mark (0.2 eV and 25%, with differences under 50% off and 85% right in sign). Trends between faces are barely tested. No measured case had a halogen, a precursor or a large ligand, or was on Mo or a compound."], "members": [{"member": "C49-TiSi₂(021)", "rev-vdW-DF2": 0.36, "r²SCAN+rVV10": 0.25, "optB88-vdW": 0.48, "RPBE": 0.85}, {"member": "Co(0001)", "note": "CHCHCHCHCHC* changes the cell's moment by -4.0 μB in rev-vdW-DF2, but by -2.0 in r²SCAN+rVV10, so their magnetic states may differ.", "rev-vdW-DF2": -0.07, "r²SCAN+rVV10": 0.34, "optB88-vdW": 0.0, "RPBE": 0.1}, {"member": "CsCl-type RuSi(110)", "rev-vdW-DF2": 0.96, "r²SCAN+rVV10": 0.95, "optB88-vdW": 1.08, "RPBE": 1.26}, {"member": "Ni(111)", "rev-vdW-DF2": 0.11, "r²SCAN+rVV10": 0.04, "optB88-vdW": 0.17, "RPBE": 0.2}, {"member": "RuAl(110)", "rev-vdW-DF2": -0.06, "r²SCAN+rVV10": -0.21, "optB88-vdW": -0.02, "RPBE": -0.17}, {"member": "TiN(100)", "rev-vdW-DF2": 1.87, "r²SCAN+rVV10": 1.87, "optB88-vdW": 1.91, "RPBE": 2.55}, {"member": "tetragonal MoSi₂(112)", "rev-vdW-DF2": 0.72, "r²SCAN+rVV10": 0.7, "optB88-vdW": 0.75, "RPBE": 1.23}, {"member": "γ-TiAl(110)", "rev-vdW-DF2": -0.39, "r²SCAN+rVV10": -0.48, "optB88-vdW": -0.28, "RPBE": 0.43}], "agreement": {"margin": 0.05, "all methods but RPBE": {"on_each_member's_sign": {"agree": 5, "disagree": 1, "too_close_to_tell": 2}, "on_each_pair's_order": {"agree": 25, "disagree": 2, "too_close_to_tell": 1}}, "all methods": {"on_each_member's_sign": {"agree": 4, "disagree": 2, "too_close_to_tell": 2}, "on_each_pair's_order": {"agree": 21, "disagree": 5, "too_close_to_tell": 2}}, "r²SCAN+rVV10 against rev-vdW-DF2": {"on_each_member's_sign": {"agree": 6, "disagree": 1, "too_close_to_tell": 1}, "on_each_pair's_order": {"agree": 25, "disagree": 2, "too_close_to_tell": 1}, "mean_difference": -0.005, "mean_absolute_difference_as_percent_of_the_mean_size": 18.9, "mean_absolute_difference_in_changes_between_members_as_percent_of_their_mean_size": 20.2}, "optB88-vdW against rev-vdW-DF2": {"on_each_member's_sign": {"agree": 6, "disagree": 0, "too_close_to_tell": 2}, "on_each_pair's_order": {"agree": 27, "disagree": 0, "too_close_to_tell": 1}, "mean_difference": 0.0737, "mean_absolute_difference_as_percent_of_the_mean_size": 13.0, "mean_absolute_difference_in_changes_between_members_as_percent_of_their_mean_size": 5.3}, "RPBE against rev-vdW-DF2": {"on_each_member's_sign": {"agree": 6, "disagree": 2}, "on_each_pair's_order": {"agree": 23, "disagree": 3, "too_close_to_tell": 2}, "mean_difference": 0.369, "mean_absolute_difference_as_percent_of_the_mean_size": 69.8, "mean_absolute_difference_in_changes_between_members_as_percent_of_their_mean_size": 45.3}}}, {"quantity": "the barrier, as the rise from the reactants to the highest of them, the top and the products, in eV", "methods_and_checks": ["Plane-wave PAW DFT. rev-vdW-DF2 made the structures and vibrations, from starts that learned potentials proposed, and r²SCAN+rVV10, optB88-vdW and RPBE are single points on those structures. optB88-vdW is close kin to rev-vdW-DF2, so their agreement shows little, and RPBE has no dispersion, so it binds large fragments too weakly. A star marks what is adsorbed. Each fragment is alone in its cell on a clean face, where a film that grows is crowded and rough. Energies are electronic, with no zero-point energy unless they say so. Against 15 barriers of small molecules on Ru, Rh, Ir and NiAl, derived from measurements (three are those of functionals that match molecular beams, one of them RPBE), the mean absolute error was 0.41 eV (46% of the mean size) in rev-vdW-DF2, 0.50 (55%) in r²SCAN+rVV10, 0.35 (39%) in optB88-vdW and 0.16 (18%) in RPBE. On average rev-vdW-DF2 put the 7 from the gas 0.56 eV (77%) too low, the 5 splittings on the surface 0.29 eV (31%) too low and the 3 recombinations 0.28 eV (22%) too high. In rev-vdW-DF2, 29 differences between them of over 0.2 eV (0.87 on average) were 58% off, and 86% had the right sign. So rev-vdW-DF2 missed our pass mark (0.2 eV and 25%, with differences under 50% off and 85% right in sign). RPBE met it. Trends between faces are barely tested. No measured case had a halogen, a precursor or a large ligand, or was on Mo or a silicide."], "members": [{"member": "C49-TiSi₂(021)", "rev-vdW-DF2": 1.13, "r²SCAN+rVV10": 1.21, "optB88-vdW": 1.26, "RPBE": 1.67}, {"member": "Co(0001)", "note": "CHCHCHCHCHC* changes the cell's moment by -4.0 μB in rev-vdW-DF2, but by -2.0 in r²SCAN+rVV10, so their magnetic states may differ.", "rev-vdW-DF2": 0.7, "r²SCAN+rVV10": 0.86, "optB88-vdW": 0.74, "RPBE": 0.76}, {"member": "CsCl-type RuSi(110)", "rev-vdW-DF2": 1.51, "r²SCAN+rVV10": 1.63, "optB88-vdW": 1.54, "RPBE": 1.55}, {"member": "Ni(111)", "rev-vdW-DF2": 0.67, "r²SCAN+rVV10": 0.73, "optB88-vdW": 0.72, "RPBE": 0.72}, {"member": "RuAl(110)", "rev-vdW-DF2": 0.58, "r²SCAN+rVV10": 0.48, "optB88-vdW": 0.6, "RPBE": 0.57}, {"member": "TiN(100)", "rev-vdW-DF2": 2.14, "r²SCAN+rVV10": 2.22, "optB88-vdW": 2.22, "RPBE": 2.97}, {"member": "tetragonal MoSi₂(112)", "note": "The top moves distant atoms of the slab by up to 0.45 Å, so its energy may include a change of the face itself. ", "rev-vdW-DF2": 2.3, "r²SCAN+rVV10": 2.37, "optB88-vdW": 2.38, "RPBE": 2.84}, {"member": "γ-TiAl(110)", "rev-vdW-DF2": 0.57, "r²SCAN+rVV10": 0.56, "optB88-vdW": 0.74, "RPBE": 1.39}], "agreement": {"margin": 0.05, "all methods but RPBE": {"on_each_member's_sign": {"agree": 8, "disagree": 0}, "on_each_pair's_order": {"agree": 24, "disagree": 0, "too_close_to_tell": 4}}, "all methods": {"on_each_member's_sign": {"agree": 8, "disagree": 0}, "on_each_pair's_order": {"agree": 22, "disagree": 4, "too_close_to_tell": 2}}, "r²SCAN+rVV10 against rev-vdW-DF2": {"on_each_member's_sign": {"agree": 8, "disagree": 0}, "on_each_pair's_order": {"agree": 26, "disagree": 0, "too_close_to_tell": 2}, "mean_difference": 0.0575, "mean_absolute_difference_as_percent_of_the_mean_size": 7.1, "mean_absolute_difference_in_changes_between_members_as_percent_of_their_mean_size": 11.1}, "optB88-vdW against rev-vdW-DF2": {"on_each_member's_sign": {"agree": 8, "disagree": 0}, "on_each_pair's_order": {"agree": 24, "disagree": 0, "too_close_to_tell": 4}, "mean_difference": 0.075, "mean_absolute_difference_as_percent_of_the_mean_size": 6.3, "mean_absolute_difference_in_changes_between_members_as_percent_of_their_mean_size": 7.4}, "RPBE against rev-vdW-DF2": {"on_each_member's_sign": {"agree": 8, "disagree": 0}, "on_each_pair's_order": {"agree": 22, "disagree": 4, "too_close_to_tell": 2}, "mean_difference": 0.359, "mean_absolute_difference_as_percent_of_the_mean_size": 30.1, "mean_absolute_difference_in_changes_between_members_as_percent_of_their_mean_size": 51.3}}}]}